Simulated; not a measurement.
{"formula": "YPTeS3", "space_group": "P-1", "property": "Bader charges", "method": {"name": "r²SCAN+rVV10, with Bader's analysis of the density", "program": "our DFT code", "known_error": "In our tests on over 100 crystals, our DFT code's and VASP's mean charges of an element differed by 0.01 e in the median, and by about 0.3 e at most, in perchlorates, where our DFT code's match a calculation with all the electrons."}, "notes": ["A Bader charge is not an oxidation state: in a salt it's usually smaller, and in an alloy it also counts how the atoms share the space.", "Our own script averages the atoms' charges, and gives any maximum of the density on a bond between two like atoms of a non-metal or metalloid to those atoms.", "The values leave out spin–orbit coupling.", "The remaining notes are on the crystal's structure and ground state.", "Without spin–orbit coupling, a narrow gap in r²SCAN+rVV10 of a compound of Sb, Te, Hg or Tl can be too wide as well as too narrow."], "structure": {"cell": {"a": 6.617, "b": 6.625, "c": 7.436, "alpha": 87.25, "beta": 86.16, "gamma": 80.77}, "sites": [["Y", "2i", 0.2035, 0.2022, 0.0548], ["P", "2i", 0.305, 0.7577, 0.8054], ["Te", "2i", 0.3974, 0.2755, 0.3997], ["S", "2i", 0.0886, 0.0142, 0.7557], ["S", "2i", 0.1291, 0.5269, 0.7919], ["S", "2i", 0.3881, 0.7768, 0.067]], "relaxed_in": "r²SCAN+rVV10", "starting_structure": "a calculated one from the Open Quantum Materials Database"}, "values": {"mean_charges_e": {"Y": 2.0, "P": 0.98, "Te": -0.22, "S": -0.92}, "mean_basin_volumes_Å3": {"Y": 14.9, "P": 12.9, "Te": 42.8, "S": 29.2}}, "ground_state": {"method": "r²SCAN+rVV10", "program": "our DFT code", "energy_above_hull_meV_per_atom": 104, "magnetic_order": "none"}, "run_times": {"this_property": ["Our DFT code, r²SCAN+rVV10 single point with Bader charges (12 atoms, 140 k-points): 14 s on 16 vCPUs (AMD EPYC)."]}}